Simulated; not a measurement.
{"formula": "Fe2MnAl", "space_group": "I4mm", "property": "dilute substitutional solute", "of": {"solute": "Cu"}, "method": {"name": "r²SCAN supercell, relaxed in a fixed cell and corrected for its strain", "program": "dft", "known_error": "In pure non-magnetic metals, plain r²SCAN missed 22 measured heats of solution by 0.13 eV on average and up to 0.5, 32 changes of volume by 0.6 Å³ and up to 3.8, with transition metals' the worst, and 18 bindings with a vacancy by 0.07 eV and up to 0.2, and all three heats at saturation were 0.3 to 0.7 eV too high; no compound was checked; no magnet was checked in this functional."}, "notes": ["One atom of Cu took the place of one of Mn or Fe or Al in an antiferromagnetic supercell of 64 atoms that repeats every 10.2 Å, and the atoms were relaxed in the fixed cell. Each of three unlike sites was calculated.", "The remaining notes are on the crystal's structure and ground state.", "r²SCAN puts the magnetic metals Cr, Fe and Co too low in energy beside many of their compounds, so one that has been made can seem unstable, most of all where that element is among its competing phases.", "A non-collinear magnetic order, of which none was calculated, may be lower.", "r²SCAN can give a metal moments that are too large, or that the real one lacks, and can choose the wrong order."], "caution": "The crystal's structure or ground state is in some doubt; see the notes after the results.", "structure": {"cell": {"a": 3.622, "c": 7.718}, "sites": [["Fe", "4b", 0, 0.5, 0], ["Mn", "2a", 0, 0, 0.2472], ["Al", "2a", 0, 0, 0.7485]], "relaxed_in": "r²SCAN", "starting_structure": "a calculated one from the Materials Project"}, "values": {"replaces": "Mn", "heat_of_solution_from_its_element_eV": -0.03, "chemical_potential_of_the_replaced_atom_for_that_heat_from_its_element_eV": -0.05, "heat_of_solution_at_saturation_eV": 0.23, "change_of_volume_Å3_per_solute_atom": -1.0}, "ground_state": {"method": "r²SCAN", "program": "dft", "energy_above_hull_meV_per_atom": 85, "magnetic_order": "antiferromagnetic"}, "notes_on_the_results": {"notes": ["Its heat of solution on Mn is −0.03 eV, counted from fcc Cu (space group Fm-3m). By these energies the host lies above a mixture of other phases, and so can't grow in equilibrium. The conditions that those would set stand in for its growth, and of them the one that favours the solute most is taken, with a chemical potential, counted from the element at 0 K, of −0.05 eV for Mn, in equilibrium with solid Mn₃Al from our own calculations and solid MnAl from the Materials Project. The heat would be 0.10 eV on Fe and 0.30 eV on Al, in the growth that favours each. So those differences needn't be site preferences. The Cu prefers the site of Mn to that of Fe by 0.13 eV where the host is grown poorest in Mn or Fe or Al. At saturation the heat on Mn is 0.23 eV, with chemical potentials, counted from the elements at 0 K, of −0.26 eV for Cu and −0.05 eV for Mn, in equilibrium with solid Mn₃Al from our own calculations, solid MnAl from the Materials Project and solid Mn₂Cu from our own calculations. That heat depends on how stable solid Mn₃Al and solid Mn₂Cu really are, for which only a predicted structure was used. The higher the heat at saturation, the less dissolves. The host lies 85 meV per atom above its competing phases of other formulas, and is taken as level with them for the chemical potentials, which is a convention: setting them by the host and some of those phases could move a heat by many times that much.", "With the Cu on Mn, relaxing moves the nearest atoms: 4 Al by 0.05 Å inwards; 8 Fe by under 0.01 Å on average. The Cu stays on the site, and as nearest neighbours has 4 Al at 2.51 Å and 8 Fe at 2.63 to 2.66 Å. By the cell's stress and the host's bulk modulus, each atom of Cu would shrink the crystal by 1.0 Å³, or 8% of a mean atom's volume. The Cu itself has next to no moment. The cell has a net moment of 3.74 μB.", "On Fe the Cu would change the volume by +1.1 Å³, and has 4 Fe at 2.61 Å, 4 Al at 2.61 to 2.64 Å and 4 Mn at 2.64 Å. On Al it would change the volume by −1.1 Å³, and has 4 Mn at 2.51 Å and 8 Fe at 2.62 to 2.67 Å.", "No site between the atoms was calculated. Each cell was relaxed again after the Cu had been pushed 0.3 Å off its place, so that no symmetry could hold it. That gained no more than 0.02 eV. A lower form may still have been missed. Zero-point motion and the entropy of vibrations are left out.", "The remaining notes are on the crystal's structure and ground state.", "The crystal's structure is within 0.1 Å of space group I4/mmm.", "The crystal's relaxation began in space group Fm-3m with 4 atoms in the primitive cell, and didn't keep that symmetry.", "Another structure of this formula, one from the Materials Project in space group F-43m, lies 71 meV per atom below the crystal."]}, "run_times": {"this_property": ["Choice of a supercell: 3 s on 16 vCPUs (AMD EPYC).", "r²SCAN single point (8 atoms, 1,600 k-points, spin-polarised): 12 s on 16 vCPUs (AMD EPYC).", "r²SCAN single point, 11 runs (spin-polarised): from 12 s (8 atoms, 1,600 k-points) to 4.5 min (64 atoms, 200 k-points) on 16 vCPUs (AMD EPYC), summing to 19 min.", "r²SCAN relaxation in a fixed cell, 9 runs (64 atoms, 3×3×3 k-mesh, spin-polarised): from 63 s (3 steps) to 4.5 min (6 steps) on 16 vCPUs (AMD EPYC), summing to 21 min.", "Together these used 11 vCPU-hours.", "Its runs, timed or not, include those on the perfect crystal, but not any shared ones behind its elements' energies and its competing phases."]}}